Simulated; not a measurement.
{"step": "cyclo[C(O)CH2CHCHCHCH2CH2CH]* → cyclo[C(O)CH2CHCHCHCHCH2CH]* + H*", "face": "Cu(111)", "about": "Part of a network of reactions for the thermal atomic layer deposition of Cu on itself. The slab was cut from the crystal at rev-vdW-DF2's lattice (a = 3.608 Å), and is 6.2 Å thick, with its lowest 50% of atoms held. In rev-vdW-DF2's tests of this slab with Cl, CO and an adatom, a finer k-mesh than the energies' moved an energy of adsorption by up to 0.02 eV (1.4%), a wider cell (where the site was the same) by 0.03 eV (2.2%), and more held layers by 0.04 eV (3.0%), where the percentages are of those energies' mean size.", "method": "Plane-wave PAW DFT in our DFT code. rev-vdW-DF2 made the structures and vibrations, from starts that learned potentials proposed, and r²SCAN+rVV10, optB88-vdW and RPBE are single points on those structures. optB88-vdW is close kin to rev-vdW-DF2, so their agreement shows little, and RPBE has no dispersion, so it binds large fragments too weakly. A star marks what is adsorbed. Each fragment is alone in its cell on a clean face, where a film that grows is crowded and rough. Energies are electronic, with no zero-point energy unless they say so. The slab is Cu64, with its lowest 32 atoms held, in a cell of 0.90 nm² by 22.5 Å, with a dipole correction. Its k-mesh is 2×2 shifted for structures and 4×4 shifted for energies, which are extrapolated from a Gaussian smearing of 0.2 eV. Each energy had a search for lower electronic states. rev-vdW-DF2's also tested for a magnet, and the other methods have spin only where it found one. Wavenumbers are with the slab held still, so by the reduced mass the stretch of a bond to one of its atoms is too low, by up to about half where that atom is much the lighter. Reactants and products are each at their lowest found, and apart, from runs that aren't among those timed here. Atoms count as bonded within 1.22 times the sum of their covalent radii plus 0.1 Å, and hollows of different stacking aren't told apart.", "search": "The learned potential PET-MAD began 18 scans and 40 guesses with the bonds half made, and refined the lowest, which it also tried at 24 other places. Another learned potential climbed from 32 copies of the lowest tops. DFT tried 1 of the lowest paths, and a lower one may exist. Moves between sites and conformers are taken to be faster than the step. One calculator jumped between all these structures, which is the likely cause of any warning on its trajectory's energy.", "known_errors": ["Against 15 barriers of small molecules on Ru, Rh, Ir and NiAl, derived from measurements (three are those of functionals that match molecular beams, one of them RPBE), the mean absolute error was 0.41 eV (46% of the mean size) in rev-vdW-DF2, 0.50 (55%) in r²SCAN+rVV10, 0.35 (39%) in optB88-vdW and 0.16 (18%) in RPBE. On average rev-vdW-DF2 put the 7 from the gas 0.56 eV (77%) too low, the 5 splittings on the surface 0.29 eV (31%) too low and the 3 recombinations 0.28 eV (22%) too high. In rev-vdW-DF2, 29 differences between them of over 0.2 eV (0.87 on average) were 58% off, and 86% had the right sign. So rev-vdW-DF2 missed our pass mark (0.2 eV and 25%, with differences under 50% off and 85% right in sign). RPBE met it. Trends between faces are barely tested. No measured case had a halogen, a precursor or a large ligand, or was on Mo or a silicide.", "A random 162 steps were searched again on PET-MAD alone, about three times as hard and from another seed. In rev-vdW-DF2 its top was over 0.1 eV lower (about 14% of a typical barrier) in 24, and that much higher in 11. Only 10 of the lower ones were converged saddles that lead to the products, and those were at most 0.5 eV lower.", "As a test of the program alone, VASP made r²SCAN+rVV10 single points on the same structures for 1099 steps of smaller fragments without spin. Its barriers differed from our DFT code's by a mean 0.004 eV (0.6% of their mean size), and by at most 0.03."], "outcome": "The top is a saddle that was converged on DFT's forces, with a negative curvature along its mode. DFT relaxations from its two sides gave the structures before and after it. Those could stop at 0.05 eV/Å, so either may be a shelf and no true minimum.", "top_above_the_reactants_eV": {"rev-vdW-DF2": 0.78, "r²SCAN+rVV10": 0.75, "optB88-vdW": 0.84, "RPBE": 0.87, "range": "0.12 eV, 15% of their mean size (0.09 eV without RPBE)"}, "reaction_energy_eV": {"rev-vdW-DF2": 0.25, "r²SCAN+rVV10": 0.14, "optB88-vdW": 0.3, "RPBE": 0.35, "range": "0.21 eV, 81% of their mean size (0.16 eV without RPBE)", "signs": "agree"}, "rates": {"about": "By transition-state theory, at kT/h over the highest in free energy of the top and the two sides, with no tunnelling, diffusion or count of equivalent paths. Where two fragments meet, a constant is per site, and is to be multiplied by both coverages. The adsorbate's atoms vibrate harmonically on a rigid slab, with imaginary modes and those under 50 cm⁻¹ raised to that, which understates the entropy of what is loosely bound.", "°C": [200, 300, 400], "forward": {"rev-vdW-DF2_zero_point_change_to_the_top_eV": -0.18, "rev-vdW-DF2_prefactor_over_the_top_at_300_°C_per_s": "9.1e+12", "log10_rate_constant_per_s": {"rev-vdW-DF2": [6.6, 7.7, 8.6], "r²SCAN+rVV10": [6.8, 7.9, 8.8], "optB88-vdW": [5.9, 7.2, 8.2], "RPBE": [5.5, 6.9, 7.9], "range": [1.3, 1.0, 0.9], "range_without_RPBE": [0.9, 0.7, 0.6]}}, "backward": {"rev-vdW-DF2_zero_point_change_to_the_top_eV": -0.04, "rev-vdW-DF2_prefactor_over_the_top_at_300_°C_per_s": "6.7e+12", "log10_rate_constant_per_s": {"rev-vdW-DF2": [7.6, 8.6, 9.2], "r²SCAN+rVV10": [6.7, 7.8, 8.6], "optB88-vdW": [7.5, 8.5, 9.2], "RPBE": [7.7, 8.6, 9.3], "range": [1.0, 0.8, 0.7], "range_without_RPBE": [0.9, 0.8, 0.6]}}}, "in_rev-vdW-DF2": {"apart": {"cyclo[C(O)CH2CHCHCHCH2CH2CH]*": "O to 2 Cu; C to 1 Cu (×3)", "H*": "H to 3 Cu", "cyclo[C(O)CH2CHCHCHCHCH2CH]*": "O to 2 Cu; C to 1 Cu (×5)"}, "along_the_path": {"before": {"eV_against_the_top_on_the_structures_mesh": -0.79, "parting_C8–H10_Å": 1.11, "bonded": "O to 2 Cu; C to 1 Cu (×3)"}, "top": {"eV_against_the_top_on_the_structures_mesh": 0.0, "parting_C8–H10_Å": 1.62, "bonded": "O to 2 Cu; C to 1 Cu (×4); H to 2 Cu"}, "after": {"eV_against_the_top_on_the_structures_mesh": -0.34, "parting_C8–H10_Å": 2.7, "bonded": "O to 2 Cu; C to 1 Cu (×3); H to 3 Cu"}}, "at_the_top": {"bonds_to_the_slab_Å": {"O1–Cu(s)": [2.08, 2.15], "C3–Cu(s)": [2.23], "H10–Cu(s)": [1.77, 1.78], "C11–Cu(s)": [2.35], "C13–Cu(s)": [2.37], "C15–Cu(s)": [2.19]}, "own_bonds_Å": {"O1–C2": 1.32, "C2–C3": 1.39, "C3–C5": 1.51, "C5–C8": 1.52, "C8–C11": 1.42, "C11–C13": 1.43, "C13–C15": 1.41, "C2–C17": 1.51, "C15–C17": 1.51}, "bader_charge_e": -0.83, "bader_charges_e": {"O1": -1.12, "C2": 0.63, "C3": -0.14, "C5": 0.06, "C8": -0.06, "C11": -0.11, "C13": -0.09, "C15": -0.11, "C17": 0.04}, "work_function_eV": {"clean": 5.02, "with_it": 3.82}, "d_band_centre_of_the_bonded_atoms_when_clean_eV": -2.44, "largest_move_of_a_slab_atom_Å": 0.19, "wavenumbers_cm-1": "911i 65 84 98 153 167 183 195 224 274 294 340 409 479 487 489 574 622 663 710 752 770 781 816 832 858 901 918 973 987 1030 1089 1126 1147 1186 1213 1238 1256 1264 1299 1318 1362 1392 1399 1417 1452 1463 1481 2872 2892 2916 2952 2961 2996 3005 3025 3029", "structure_Å": "O1 0.00 0.00 1.70; C2 -1.14 0.33 2.27; C3 -1.67 1.62 2.21; H4 -0.92 2.40 2.02; C5 -2.88 2.08 2.99; H6 -2.78 1.74 4.05; H7 -2.85 3.18 3.02; C8 -4.28 1.70 2.54; H9 -5.03 2.41 2.91; H10 -4.30 2.52 1.15; C11 -4.84 0.40 2.37; H12 -5.93 0.39 2.43; C13 -4.29 -0.92 2.25; H14 -5.09 -1.68 2.17; C15 -3.00 -1.46 2.35; H16 -2.99 -2.55 2.46; C17 -1.83 -0.78 3.03; H18 -1.05 -1.54 3.21; H19 -2.16 -0.39 4.01; Cu(s) -0.60 -1.21 0.03; Cu(s) 0.68 1.07 0.05; Cu(s) -1.99 1.12 0.06; Cu(s) -3.23 3.32 -0.03; Cu(s) -4.53 1.08 0.14; Cu(s) -3.18 -1.21 0.18"}}, "run_times": ["a search for a fragment's poses with the learned potential PET-MAD (83 atoms): 788 s on 16 vCPUs (AMD EPYC).", "a search for a step's saddles with the learned potential PET-MAD (83 atoms): 1,303 s on 16 vCPUs (AMD EPYC).", "rev-vdW-DF2 search for a saddle and its ends in our DFT code, with the learned potential PET-MAD choosing the steps (83 atoms): 390 s on 16 vCPUs (AMD EPYC).", "rev-vdW-DF2 relaxation of a slab in our DFT code (64 atoms): 33 s on 16 vCPUs (AMD EPYC).", "rev-vdW-DF2 single point on a slab in our DFT code, with a search for lower electronic states, 3 runs (64 to 83 atoms): 61 to 410 s each on 16 vCPUs (AMD EPYC, Intel Xeon).", "r²SCAN+rVV10 single point on a slab in our DFT code, with a search for lower electronic states, 2 runs (64 to 83 atoms): 156 to 563 s each on 16 vCPUs (AMD EPYC, Intel Xeon).", "optB88-vdW single point on a slab in our DFT code, with a search for lower electronic states, 2 runs (64 to 83 atoms): 51 to 84 s each on 16 vCPUs (AMD EPYC, Intel Xeon).", "RPBE single point on a slab in our DFT code, with a search for lower electronic states, 2 runs (64 to 83 atoms): 42 to 98 s each on 16 vCPUs (AMD EPYC, Intel Xeon).", "searches for saddles and their ends with a learned potential, and not DFT (83 atoms): 18 s on one shared H100.", "rev-vdW-DF2 force constants of an adsorbate by finite differences in our DFT code, 4 runs (83 atoms): 506 to 1,240 s each on 16 vCPUs (AMD EPYC, Intel Xeon)."]}